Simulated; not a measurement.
{"property": "how strain changes a point defect's energies", "host": "fcc Au", "formula": "Au", "defect": "Ga on a site of Au", "symbol": "Ga_Au", "method": "Plane-wave PAW DFT, in a supercell of 108 sites with 6×6×6 k-points, Methfessel–Paxton smearing of 0.2 eV and the defect's own symmetry, at 0 K and without vibrations, dispersion or spin–orbit coupling. It started on that site and was rattled and relaxed, and no other site was searched. PBEsol relaxed the atoms to 0.005 eV/Å without strain, and to 0.01 at each strain of the series. r²SCAN and RPBE each moved the atoms again, without strain. Each method has its own lattice and elastic constants, and its cutoff's middle is 390 eV in PBEsol, 450 eV in r²SCAN and 390 eV in RPBE. Each relaxed cell was searched for lower electronic states of that symmetry. A strained one starts from the unstrained structure and magnetic order, so another form may come lower under strain. Dipoles come from the stress less the perfect supercell's, averaged over the defect's own symmetry.", "known_error": "On about 4×4×4 k-points the main method (PBEsol, or RPBE in Fe, Co and Ni) missed 63 measured volumes of solutes and vacancies in elemental metals by just over 25% of their mean size on average, with every clear sign right, which narrowly fails a mark that was set beforehand. It was worst in iron and for both vacancies that were checked, whose contractions came out about twice the measured ones. No compound was checked. The series' departures from straight lines depend on the k-mesh, and are unsure.", "definitions": "Strain and stress are positive in tension. The conventional cell's a lies along x and its b in the plane of x and y, and tensors are listed as xx, yy, zz, yz, xz and xy. The elastic dipole is minus the formation energy's slope in the strain, with the atoms' chemical potentials fixed. The relaxation volume is that energy's slope in the pressure, where 1 Å³ is 6.24 meV/GPa. It's the crystal's change of volume at a fixed number of sites. An atom's listed neighbours are only its nearest, and may leave out bonds that are over about a tenth longer. Under biaxial strain the crystal is a film on the named plane with a free face, and under uniaxial stress a bar along the named direction with free sides, both by linear elasticity.", "notes": [], "host_crystal": {"space_group": "Fm-3m", "a_b_c_Å": {"PBEsol": [4.083, 4.083, 4.083], "r²SCAN": [4.124, 4.124, 4.124], "RPBE": [4.198, 4.198, 4.198]}, "volume_per_atom_Å3": {"PBEsol": 17.01, "r²SCAN": 17.54, "RPBE": 18.5}, "bulk_modulus_GPa": {"PBEsol": 175, "r²SCAN": 154, "RPBE": 121}, "elastic_constants_in_PBEsol_GPa": {"C11": 193, "C12": 166, "C44": 34}}, "structure_in_PBEsol": {"point_group_within_0.04_Å": "m-3m", "in_words": "One Ga has 12 Au at 2.86 Å, and lies on a site of Au, which in the perfect crystal has 12 neighbours at a mean 2.89 Å.", "nearest_atoms_Å": ["Ga 0.00 0.00 0.00", "Au 2.02 2.02 0.00", "Au 2.02 0.00 2.02", "Au 2.02 0.00 -2.02", "Au -2.02 2.02 0.00", "Au -2.02 -2.02 0.00", "Au 0.00 -2.02 -2.02", "Au -2.02 0.00 2.02", "Au 0.00 2.02 2.02", "Au 0.00 -2.02 2.02", "Au 2.02 -2.02 0.00", "Au -2.02 0.00 -2.02", "Au 0.00 2.02 -2.02"]}, "Bader_charges_and_volumes_in_PBEsol": "Ga +0.75 e and 12.4 Å³", "elastic_dipole_eV": {"PBEsol": [-1.1, -1.1, -1.1, 0.0, 0.0, 0.0], "r²SCAN": [-1.5, -1.5, -1.5, 0.0, 0.0, 0.0], "RPBE": [-0.9, -0.9, -0.9, 0.0, 0.0, 0.0]}, "relaxation_volume_Å3": {"PBEsol": -1.0, "r²SCAN": -1.6, "RPBE": -1.2}, "slopes_of_the_formation_energy": {"meV_per_%_of_biaxial_strain": {"(1 1 1)": {"PBEsol": 7, "r²SCAN": 8, "RPBE": 5}}, "meV_per_%_of_strain_under_uniaxial_stress": {"[1 0 0]": {"PBEsol": 1, "r²SCAN": 1, "RPBE": 1}}}, "agreement_of_the_methods": "Each of the defect's volumes and slopes has 3 methods. Of the 2 that aren't close to zero, they agree on every sign, and their range is a median 36% of the largest size.", "series_in_PBEsol": {"hydrostatic_pressure": {"volume_change_%": [-1.5, 0.0, 1.5], "pressure_GPa": [2.75, 0.0, -2.5], "defect": {"change_in_formation_energy_meV": [-19, 0, 15], "mean_distance_from_Ga_to_its_12_nearest_Au_Å": [2.847, 2.862, 2.876]}}, "biaxial_strain_on_(1 1 1)": {"strain_%": [-2.0, -1.0, 0.0, 1.0, 2.0], "stress_GPa": [-4.1, -1.83, 0.0, 1.45, 2.59], "volume_change_per_unit_strain": 0.62, "defect": {"change_in_formation_energy_meV": [-70, -36, 0, -20, -38], "mean_distance_from_Ga_to_its_12_nearest_Au_Å": [2.85, 2.856, 2.862, 2.868, 2.876]}}, "uniaxial_stress_along_[1 0 0]": {"strain_%": [-1.0, 0.0, 1.0], "stress_GPa": [-0.35, 0.0, 0.42], "volume_change_per_unit_strain": 0.07, "defect": {"change_in_formation_energy_meV": [-7, 0, -4], "mean_distance_from_Ga_to_its_12_nearest_Au_Å": [2.861, 2.862, 2.863]}}}, "run_times": ["PBEsol relaxation, in the DFT code (108 atoms): 35 s on 32 vCPUs (AMD EPYC).", "PBEsol relaxation and search for lower states of the perfect supercell, in the DFT code (108 atoms): 96 s on 32 vCPUs (Intel Xeon).", "PBEsol relaxation and search for lower states, in the DFT code (108 atoms): 179 s on 32 vCPUs (AMD EPYC).", "PBEsol relaxations and searches for lower states under strain of the perfect supercell, in the DFT code, 3 runs (108 atoms): 174 to 736 s each on 32 vCPUs (AMD EPYC).", "PBEsol relaxations and searches for lower states under strain, in the DFT code, 3 runs (108 atoms): 335 to 3,106 s each on 32 vCPUs (AMD EPYC).", "r²SCAN relaxation and search for lower states of the perfect supercell, in the DFT code (108 atoms): 199 s on 32 vCPUs (AMD EPYC).", "r²SCAN relaxation and search for lower states, in the DFT code (108 atoms): 277 s on 32 vCPUs (AMD EPYC).", "RPBE relaxation and search for lower states of the perfect supercell, in the DFT code (108 atoms): 80 s on 32 vCPUs (AMD EPYC).", "RPBE relaxation and search for lower states, in the DFT code (108 atoms): 120 s on 32 vCPUs (AMD EPYC)."]}